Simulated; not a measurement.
{"formula": "Ba2MoO5", "space_group": "I4mm", "property": "electronic permittivity and Born charges", "method": {"name": "HSE06 perturbation theory, with the ions held, on the structure from r²SCAN", "program": "dft", "known_error": "In our tests of HSE06 on 19 crystals without moments, the electronic permittivity was typically 2% from the measured one, and at worst 35% too low."}, "notes": ["The indices and the reflectance, at normal incidence, hold well below the gap and above the vibrations, and the polarisability is by Clausius and Mossotti's relation. A single permittivity is a mean over directions, and the single index and the reflectance follow from the mean electronic permittivity. The principal indices are listed lowest first, and the birefringence is their spread.", "Tensors have x along a and y in the plane of a and b, and a Born tensor is that of the atom at its site's listed position, with a row for each direction of the field. An element's sites are numbered in the structure's order.", "The structure's stability wasn't tested in HSE06.", "The remaining notes are on the crystal's structure and ground state.", "In a wide-gap oxide of Ti, V, Nb, Ta, Mo or W, the gap in r²SCAN is typically 0 to 15% below the measured edge of absorption, by our tests."], "caution": "The crystal's structure or ground state is in some doubt; see the notes after the results.", "values": {"electronic_permittivity": 3.29, "refractive_index": 1.81, "principal_refractive_indices": [1.756, 1.844, 1.844], "birefringence": 0.087, "reflectance_below_the_gap": 0.084, "electronic_polarisability_Å3_per_formula_unit": 15.2, "electronic_permittivity_tensor": [[3.4, 0, 0], [0, 3.4, 0], [0, 0, 3.08]], "born_charges_e": [{"site": "Ba", "mean": 2.67, "tensor": [[2.49, 0, 0], [0, 2.91, 0], [0, 0, 2.59]]}, {"site": "Mo", "mean": 4.49, "tensor": [[5.37, 0, 0], [0, 5.37, 0], [0, 0, 2.73]]}, {"site": "O1", "mean": -1.55, "tensor": [[-1.1, 0, 0], [0, -1.1, 0], [0, 0, -2.46]]}, {"site": "O2", "mean": -2.07, "tensor": [[-2.42, -0.45, 0.6], [-0.45, -2.42, 0.6], [0.39, 0.39, -1.36]]}]}, "structure": {"cell": {"a": 6.161, "c": 7.734}, "sites": [["Ba", "4b", 0, 0.5, 0], ["Mo", "2a", 0, 0, 0.254], ["O", "2a", 0, 0, 0.4802], ["O", "8c", 0.2087, 0.2087, 0.1916]], "relaxed_in": "r²SCAN", "starting_structure": "a calculated one from the Alexandria database"}, "ground_state": {"method": "r²SCAN", "program": "dft", "energy_above_hull_meV_per_atom": 96, "magnetic_order": "none"}, "notes_on_the_results": {"notes": ["The remaining notes are on the crystal's structure and ground state.", "In a separate calculation of its elastic constants at 0 K, a strain lowered the structure's energy, so it came out mechanically unstable. These values are for it undistorted.", "The crystal lies 96 meV per atom above another structure of this formula, one built by analogy with a form of Ba₂IrO₅, in space group Pna2_1."]}, "run_times": {"this_property": ["HSE06 single point (8 atoms, 16 k-points): 8 s on 16 vCPUs (AMD EPYC).", "HSE06 DFPT permittivity and Born charges with their ground state (8 atoms, 16 k-points, further k-points of its own for the field's response): 13 s on 16 vCPUs (AMD EPYC).", "Together these used 5.6 vCPU-minutes."]}}